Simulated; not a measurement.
{"formula": "Na2NiVF7", "space_group": "Imma", "property": "infrared spectrum", "method": {"name": "r²SCAN+U (U = 2.4 eV on Ni and 1 eV on V), from the harmonic vibrations at Γ and the Born charges, with those charges from Berry phases, and with the electronic permittivity in HSE06", "program": "dft", "known_error": "In our tests of r²SCAN on 200 measured infrared and Raman lines of 41 crystals, half of the frequencies were within 1.6% and nine in ten within 7%, soft ones worst, but no intensity was compared with a measurement; none of those tests was on a magnet."}, "notes": ["In our tests HSE06's electronic permittivity was 5% below the measured one in MnO, and 7 to 25% below PBEsol+U's in four oxides.", "By symmetry, the optical modes are 6Ag + 4B1g + 5B2g + 6B3g, seen in Raman spectra alone; 13B1u + 11B2u + 10B3u, seen in infrared spectra alone; and 8Au, seen in neither.", "Only a few kinds of bond are examined in naming a mode's motion, so it may also stretch others.", "The lines are at their harmonic, transverse frequencies, and a negative one is imaginary. Stability away from Γ wasn't calculated. Intensities are areas, averaged over directions and for a mole of the formula as it's written. A relative one has the largest as 100, and is null where symmetry forbids the line. Brackets give the direction of the field that is absorbed. Only the main shares of the kinetic energy are given.", "The remaining notes are on the crystal's structure and ground state.", "In our tests on five chlorides and bromides, the gap in r²SCAN with a U was up to 1.5 eV too narrow. We have tested no fluoride, whose gap may be several eV too narrow.", "r²SCAN+U can choose the wrong magnetic order, or give one to a crystal that really has none."], "caution": "Some of these results are doubtful; see the notes after them.", "values": {"infrared_active_lines": 34, "strongest_line_cm-1": 523, "its_intensity_km_per_mol": 537, "total_intensity_km_per_mol": 2637, "highest_polar_longitudinal_frequency_cm-1": 636, "lines": [{"frequency_cm-1": -13, "symmetry": "B1u (∥ c)", "relative_intensity": 4, "raman_active": false, "kinetic_energy": "Na 95%"}, {"frequency_cm-1": -10, "symmetry": "B2u (∥ b)", "relative_intensity": 12, "raman_active": false, "kinetic_energy": "Na 76%, F 19%"}, {"frequency_cm-1": 34, "symmetry": "B3u (∥ a)", "relative_intensity": 0, "raman_active": false, "kinetic_energy": "Na 97%"}, {"frequency_cm-1": 47, "symmetry": "B1g", "relative_intensity": null, "raman_active": true, "kinetic_energy": "F 100%"}, {"frequency_cm-1": 93, "symmetry": "B1u (∥ c)", "relative_intensity": 15, "raman_active": false, "kinetic_energy": "Na 86%"}, {"frequency_cm-1": 100, "symmetry": "B3g", "relative_intensity": null, "raman_active": true, "kinetic_energy": "F 100%"}, {"frequency_cm-1": 102, "symmetry": "B2u (∥ b)", "relative_intensity": 2, "raman_active": false, "kinetic_energy": "Na 51%, F 39%"}, {"frequency_cm-1": 102, "symmetry": "Au", "relative_intensity": null, "raman_active": false, "kinetic_energy": "Na 94%"}, {"frequency_cm-1": 107, "symmetry": "B3g", "relative_intensity": null, "raman_active": true, "kinetic_energy": "F 100%"}, {"frequency_cm-1": 112, "symmetry": "B2u (∥ b)", "relative_intensity": 4, "raman_active": false, "kinetic_energy": "F 53%, V 30%"}, {"frequency_cm-1": 117, "symmetry": "B3u (∥ a)", "relative_intensity": 4, "raman_active": false, "kinetic_energy": "Na 62%, F 21%, Ni 18%"}, {"frequency_cm-1": 121, "symmetry": "Au", "relative_intensity": null, "raman_active": false, "kinetic_energy": "F 45%, V 32%, Na 21%"}, {"frequency_cm-1": 129, "symmetry": "B1u (∥ c)", "relative_intensity": 2, "raman_active": false, "kinetic_energy": "F 55%, V 32%"}, {"frequency_cm-1": 132, "symmetry": "B2g", "relative_intensity": null, "raman_active": true, "kinetic_energy": "F 100%"}, {"frequency_cm-1": 134, "symmetry": "B3u (∥ a)", "relative_intensity": 15, "raman_active": false, "kinetic_energy": "Na 87%"}, {"frequency_cm-1": 136, "symmetry": "B1u (∥ c)", "relative_intensity": 0, "raman_active": false, "kinetic_energy": "F 60%, Na 26%"}, {"frequency_cm-1": 146, "symmetry": "B3u (∥ a)", "relative_intensity": 0, "raman_active": false, "kinetic_energy": "F 46%, Na 27%, Ni 27%"}, {"frequency_cm-1": 149, "symmetry": "Au", "relative_intensity": null, "raman_active": false, "kinetic_energy": "Na 77%, F 16%"}, {"frequency_cm-1": 163, "symmetry": "Ag", "relative_intensity": null, "raman_active": true, "kinetic_energy": "F 100%"}, {"frequency_cm-1": 168, "symmetry": "B2u (∥ b)", "relative_intensity": 15, "raman_active": false, "kinetic_energy": "Na 51%, F 42%"}, {"frequency_cm-1": 175, "symmetry": "Au", "relative_intensity": null, "raman_active": false, "kinetic_energy": "F 59%, Ni 40%"}, {"frequency_cm-1": 175, "symmetry": "B2u (∥ b)", "relative_intensity": 3, "raman_active": false, "kinetic_energy": "F 72%, Na 18%"}, {"frequency_cm-1": 177, "symmetry": "B1g", "relative_intensity": null, "raman_active": true, "kinetic_energy": "F 100%"}, {"frequency_cm-1": 178, "symmetry": "B1u (∥ c)", "relative_intensity": 1, "raman_active": false, "kinetic_energy": "Na 77%, F 18%"}, {"frequency_cm-1": 183, "symmetry": "B3u (∥ a)", "relative_intensity": 13, "raman_active": false, "kinetic_energy": "F 45%, Ni 38%"}, {"frequency_cm-1": 189, "symmetry": "B1u (∥ c)", "relative_intensity": 2, "raman_active": false, "kinetic_energy": "F 39%, Ni 35%, V 15%"}, {"frequency_cm-1": 196, "symmetry": "B2g", "relative_intensity": null, "raman_active": true, "kinetic_energy": "F 100%"}, {"frequency_cm-1": 200, "symmetry": "Au", "relative_intensity": null, "raman_active": false, "kinetic_energy": "F 75%, Ni 19%"}, {"frequency_cm-1": 207, "symmetry": "Ag", "relative_intensity": null, "raman_active": true, "kinetic_energy": "F 100%"}, {"frequency_cm-1": 216, "symmetry": "B1g", "relative_intensity": null, "raman_active": true, "kinetic_energy": "F 100%"}, {"frequency_cm-1": 222, "symmetry": "B3g", "relative_intensity": null, "raman_active": true, "kinetic_energy": "F 100%"}, {"frequency_cm-1": 229, "symmetry": "B3u (∥ a)", "relative_intensity": 12, "raman_active": false, "kinetic_energy": "F 59%, Ni 34%"}, {"frequency_cm-1": 229, "symmetry": "B2u (∥ b)", "relative_intensity": 11, "raman_active": false, "kinetic_energy": "F 52%, Na 21%, V 20%"}, {"frequency_cm-1": 231, "symmetry": "B1u (∥ c)", "relative_intensity": 2, "raman_active": false, "kinetic_energy": "F 51%, Na 25%, V 16%"}, {"frequency_cm-1": 239, "symmetry": "Au", "relative_intensity": null, "raman_active": false, "kinetic_energy": "F 84%"}, {"frequency_cm-1": 248, "symmetry": "B3u (∥ a)", "relative_intensity": 1, "raman_active": false, "kinetic_energy": "F 79%"}, {"frequency_cm-1": 255, "symmetry": "B2u (∥ b)", "relative_intensity": 4, "raman_active": false, "kinetic_energy": "F 86%"}, {"frequency_cm-1": 269, "symmetry": "B1u (∥ c)", "relative_intensity": 0, "raman_active": false, "kinetic_energy": "F 87%"}, {"frequency_cm-1": 271, "symmetry": "B2g", "relative_intensity": null, "raman_active": true, "kinetic_energy": "F 100%"}, {"frequency_cm-1": 274, "symmetry": "Ag", "relative_intensity": null, "raman_active": true, "kinetic_energy": "F 100%"}, {"frequency_cm-1": 299, "symmetry": "B3g", "relative_intensity": null, "raman_active": true, "kinetic_energy": "F 100%"}, {"frequency_cm-1": 301, "symmetry": "Ag", "relative_intensity": null, "raman_active": true, "kinetic_energy": "F 100%"}, {"frequency_cm-1": 315, "symmetry": "B1u (∥ c)", "relative_intensity": 12, "raman_active": false, "kinetic_energy": "Na 42%, F 25%, Ni 23%"}, {"frequency_cm-1": 320, "symmetry": "B2u (∥ b)", "relative_intensity": 17, "raman_active": false, "kinetic_energy": "Na 40%, Ni 25%, F 24%"}, {"frequency_cm-1": 362, "symmetry": "B2u (∥ b)", "relative_intensity": 0, "raman_active": false, "kinetic_energy": "F 43%, Ni 24%, V 23%"}, {"frequency_cm-1": 364, "symmetry": "B1u (∥ c)", "relative_intensity": 3, "raman_active": false, "kinetic_energy": "F 39%, Ni 32%, V 19%"}, {"frequency_cm-1": 392, "symmetry": "B1g", "relative_intensity": null, "raman_active": true, "kinetic_energy": "F 100%", "motion": "stretches Ni–F and V–F"}, {"frequency_cm-1": 396, "symmetry": "B3g", "relative_intensity": null, "raman_active": true, "kinetic_energy": "F 100%", "motion": "stretches V–F"}, {"frequency_cm-1": 401, "symmetry": "B2g", "relative_intensity": null, "raman_active": true, "kinetic_energy": "F 100%", "motion": "stretches Ni–F"}, {"frequency_cm-1": 405, "symmetry": "B1u (∥ c)", "relative_intensity": 22, "raman_active": false, "kinetic_energy": "Ni 53%, F 39%", "motion": "stretches Ni–F"}, {"frequency_cm-1": 423, "symmetry": "Ag", "relative_intensity": null, "raman_active": true, "kinetic_energy": "F 100%", "motion": "stretches V–F"}, {"frequency_cm-1": 427, "symmetry": "B3u (∥ a)", "relative_intensity": 3, "raman_active": false, "kinetic_energy": "F 49%, V 25%, Ni 24%", "motion": "stretches Ni–F"}, {"frequency_cm-1": 428, "symmetry": "Au", "relative_intensity": null, "raman_active": false, "kinetic_energy": "F 52%, V 26%, Ni 20%", "motion": "stretches Ni–F"}, {"frequency_cm-1": 483, "symmetry": "B2u (∥ b)", "relative_intensity": 5, "raman_active": false, "kinetic_energy": "F 53%, V 46%", "motion": "stretches V–F"}, {"frequency_cm-1": 486, "symmetry": "B1u (∥ c)", "relative_intensity": 65, "raman_active": false, "kinetic_energy": "F 56%, V 42%", "motion": "stretches V–F"}, {"frequency_cm-1": 504, "symmetry": "B3u (∥ a)", "relative_intensity": 89, "raman_active": false, "kinetic_energy": "F 73%, Ni 18%", "motion": "stretches Ni–F"}, {"frequency_cm-1": 523, "symmetry": "B2u (∥ b)", "relative_intensity": 100, "raman_active": false, "kinetic_energy": "F 71%, V 28%", "motion": "stretches V–F"}, {"frequency_cm-1": 534, "symmetry": "B1u (∥ c)", "relative_intensity": 22, "raman_active": false, "kinetic_energy": "F 71%, V 28%", "motion": "stretches V–F"}, {"frequency_cm-1": 544, "symmetry": "Au", "relative_intensity": null, "raman_active": false, "kinetic_energy": "F 65%, V 34%", "motion": "stretches V–F"}, {"frequency_cm-1": 562, "symmetry": "B3g", "relative_intensity": null, "raman_active": true, "kinetic_energy": "F 100%", "motion": "stretches V–F and Ni–F"}, {"frequency_cm-1": 564, "symmetry": "B2g", "relative_intensity": null, "raman_active": true, "kinetic_energy": "F 100%", "motion": "stretches Ni–F"}, {"frequency_cm-1": 565, "symmetry": "B3u (∥ a)", "relative_intensity": 30, "raman_active": false, "kinetic_energy": "F 74%, V 23%", "motion": "stretches V–F and Ni–F"}, {"frequency_cm-1": 586, "symmetry": "Ag", "relative_intensity": null, "raman_active": true, "kinetic_energy": "F 100%", "motion": "stretches V–F and Ni–F"}]}, "structure": {"cell": {"a": 7.221, "b": 10.253, "c": 7.434}, "sites": [["Na", "4a", 0, 0, 0], ["Na", "4c", 0.25, 0.25, 0.25], ["Ni", "4d", 0.25, 0.25, 0.75], ["V", "4b", 0, 0, 0.5], ["F", "4e", 0, 0.25, 0.8518], ["F", "8h", 0, 0.0913, 0.2691], ["F", "16j", 0.2014, 0.1167, 0.5608]], "relaxed_in": "r²SCAN+U (U = 2.4 eV on Ni and 1 eV on V)", "starting_structure": "a calculated one from the Materials Project"}, "ground_state": {"method": "r²SCAN+U", "program": "dft", "energy_above_hull_meV_per_atom": 7, "magnetic_order": "ferrimagnetic"}, "notes_on_the_results": {"notes": ["The second strongest line, at 504 cm⁻¹, is 89% as strong as the strongest, so a small error could make them change places.", "The Born charges, as means over directions and each element's atoms, are 1.12 for Na, 2.12 for Ni, 3.16 for V and −1.07 for F. A line's dipole needn't follow from the mean Born charges, since their principal values run from −1.89 to −0.64 for F.", "The lowest vibration at Γ, at 13i cm⁻¹, is too near zero to tell whether the crystal would distort."]}, "run_times": {"this_property": ["r²SCAN+U finite-difference Γ-point phonons with their ground state (22 atoms, 72 k-points, spin-polarised): 19 min on 16 vCPUs (Intel Xeon).", "r²SCAN+U single point with Berry-phase polarisation, 3 runs (22 atoms, 4×4×4 k-mesh, spin-polarised): 46 to 96 s each on 4 vCPUs (Intel Xeon), summing to 3.2 min.", "r²SCAN+U single point with Berry-phase polarisation, 19 runs (22 atoms, 4×4×4 k-mesh, spin-polarised): 21 to 73 s each on 16 vCPUs, summing to 13 min.", "HSE06 single point (22 atoms, 16 k-points, spin-polarised): 4.9 min on 16 vCPUs (Intel Xeon).", "HSE06 DFPT permittivity and Born charges with their ground state (22 atoms, 16 k-points, further k-points of its own for the field's response, spin-polarised): 4.1 min on 32 vCPUs (Intel Xeon).", "Together these used 12 vCPU-hours."]}}